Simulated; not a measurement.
{"property": "formation energy and charge levels of a defect in a 2D semiconductor or insulator", "host": "monolayer antimonene (buckled honeycomb)", "formula": "Sb", "defect": "an adatom of Ni", "symbol": "Ni_ad", "series": ["Adatoms on monolayer antimonene, with what is put in changing", "Monolayers with Ni as an adatom, with the host changing"], "method": "Plane-wave PAW DFT in our DFT code, on a free-standing monolayer that repeats only in its plane, with no symmetry and no vibrations. r²SCAN+rVV10 made 111 rough relaxations in a cell of 24 sites at one k-point, from different sites, remade bonds, random moves and net spins, and from the lowest neutral shapes among 120 relaxations in the learned potential PET-MAD and in another. r²SCAN+rVV10 relaxed the lowest few at each charge in the main cell of 72 sites at Γ, and HSE06, which has no dispersion here, relaxed the lowest few of those, and each charge's shape at the next. r²SCAN+rVV10 also tried HSE06's lowest. rev-vdW-DF2 relaxed only r²SCAN+rVV10's lowest, or failing that HSE06's. Each of these three functionals has its own lattice, which is held. Forces were brought under 0.025 eV/Å. The charges from −2 to +2 were tried. The screened hybrid is a single point on HSE06's structure. It is r²SCAN with a share of exact exchange that follows the sheet's calculated screening, from 7% at short range to 100% at long range. Spin–orbit coupling is only in the values that name it, which are single points with any moment along the normal. Each listed charge's lowest state in the main cell was tested by our DFT code's search for lower electronic states. A charged cell is corrected to a lone defect by our own form of the dielectric-slab correction (after Komsa and others, Phys. Rev. X 4, 031044), with r²SCAN+rVV10's static polarisabilities and the far atoms' potentials.", "lab_check_and_known_error": "This kind missed its lab check for levels, sites and ionisation energies, and passed it for the type of doping. The levels were measured by tunnelling in Mo and W dichalcogenides on substrates, while these sheets are free, and are themselves uncertain by 0.1 to 0.35 eV. With spin–orbit shifts added, HSE06's one-electron levels missed 21 measured depths by 0.30 eV on average (14% of the gap, against a mark of 10%), mostly by being shallower, and ordered 87% of clearly different pairs rightly. Its charge transition levels missed 12 by 0.29 eV (15%), the screened hybrid's by 0.27 (14%), and both ordered only 55% rightly. HSE06 had the measured type of doping in 24 of 26 cases, and the site, shape or spin in 10 of 14, some of them measured on thicker crystals, and two hosts' ionisation energies missed by 3% on average. Before doubtful measurements were set aside those were 25 of 29, 10 of 15 and, for three hosts, 6%. No formation energy was checked against a measurement. In r²SCAN+rVV10, and mostly in Mo and W dichalcogenides, a cell about twice as large moved formation energies and levels by 0.02 eV on average (under 1% of the mean energy or gap), though a shallow carrier's can move by 0.2. In that functional VASP repeated 49 formation energies to 0.02 eV on average (0.7% of their mean size), and 99 levels to under 0.01 eV (0.3% of the gap). In 59 cases from across this kind, a search with three times the starts found an HSE06 state that was over 0.1 eV lower (4% of a typical gap) at 10 of 195 charges, by up to 0.85 eV, though at none in a Mo or W dichalcogenide.", "definitions": "A defect counts as named while its guests stay near their sites and no other atom leaves its own by most of a bond. Other defects of the same atoms, such as swaps, weren't searched in full. Charge transition levels are thermodynamic, between the lowest shapes and spins found at each charge, and include the weakly screened energy of charging a sheet in vacuum. Of the band gaps, only the screened hybrid's and G₀W₀'s have that energy too, so a level just beyond another method's edge (a negative depth) can be inside a free sheet's gap. The screened hybrid's depths can be a few tenths of an eV too large, as its gap is mostly wider than G₀W₀'s and lacks spin–orbit coupling. A substrate or a dielectric would narrow the gap, and make donors and acceptors shallower. A carrier spreads over the cell if its mean weight on the outer half of the atoms is over 60% of that on all. A charge that is only such a carrier isn't counted, and a method that doesn't hold a charge has no value for its levels. A defect that is positive at mid-gap acts as a donor, and one that is negative as an acceptor, while a neutral one may still be a deep trap. There two charges are given where a level lies within 0.1 eV, and a neutral defect's spread carrier counts as given up. The screening length is 2π times the in-plane polarisability. One-electron levels are Kohn–Sham eigenvalues above that method's valence band, aligned by the far atoms with no charge correction. They're among the ten bands on either side of the last filled one, less those that spread over the cell. Without spin or spin–orbit coupling each holds two electrons. HSE06's solid reservoirs have r²SCAN+rVV10's cells, which are scaled to its own minimum unless they hold layers, chains or molecules. In a limit that is rich in one of the host's elements, the monolayer sets the other's, and no further compound is considered. A method in which the monolayer is unstable against its elements has no such limits. Heights count from the bent sheet, and nearest atoms are in Å from the defect's middle, with z along the normal. Moments are Hirshfeld's. A small v is a vacancy.", "notes": ["The functionals differ over magnetic metals, and HSE06 suits them least, so formation energies from metallic Ni are less sure, though the levels don't rest on that. In HSE06, r²SCAN+rVV10 and rev-vdW-DF2 that metal has 0.9, 0.7 and 0.6 μB, and a cohesion of 3.4, 4.8 and 4.9 eV an atom.", "In HSE06 the level to the charge +2 lies well inside the valence band, and isn't listed.", "At the charge -2, HSE06 didn't hold a further electron at the defect."], "host_values": {"lattice_constants_Å": {"HSE06": [4.08], "r²SCAN+rVV10": [4.071], "rev-vdW-DF2": [4.098]}, "bonds_in_HSE06_Å": {"Sb–Sb": [2.85]}, "band_gap_eV": {"HSE06": 1.8, "screened hybrid": 2.53, "r²SCAN+rVV10": 1.5, "rev-vdW-DF2": 1.22, "r²SCAN+rVV10 with spin–orbit coupling": 1.23, "G₀W₀ from r²SCAN, on HSE06's structure": 2.48}, "valence_band_from_the_vacuum_eV": {"HSE06": -5.24, "screened hybrid": -5.63, "r²SCAN+rVV10": -5.07, "rev-vdW-DF2": -4.96, "r²SCAN+rVV10 with spin–orbit coupling": -4.8}, "static_screening_length_in_r²SCAN+rVV10_Å": 31.1}, "states": [{"charge": 1, "method": "HSE06", "net_spin_μB": 1, "structure": "One Ni lies in the sheet's middle plane, in a hollow, with 6 Sb at 2.56 (×2), 2.59 (×2) and 2.64 (×2) Å. The sheet bends by 0.2 Å across the cell.", "largest_moments_μB": ["Ni 0.56", "Sb 0.07", "Sb 0.07"], "Bader_charges_e": ["Ni -0.11"], "charge_correction_eV": 0.6, "nearest_atoms": ["Ni 0.00 0.00 0.01", "Sb 2.14 1.17 -0.79", "Sb -2.14 -1.18 0.80", "Sb -0.08 2.46 0.81", "Sb 0.07 -2.46 -0.80", "Sb 2.14 -1.28 0.87", "Sb -2.15 1.27 -0.86"]}, {"charge": 0, "method": "HSE06", "net_spin_μB": 0, "structure": "One Ni lies in the sheet's middle plane, in a hollow, with 6 Sb at 2.58 Å. The sheet bends by 0.3 Å across the cell.", "Bader_charges_e": ["Ni -0.26"], "nearest_atoms": ["Ni 0.00 0.00 0.00", "Sb -2.12 1.22 -0.81", "Sb 2.12 1.22 -0.81", "Sb -2.12 -1.23 0.81", "Sb 0.00 2.45 0.81", "Sb 0.00 -2.45 -0.81", "Sb 2.12 -1.23 0.81"], "next_states_found": [{"higher_by_eV": {"HSE06": 0.86}, "net_spin_μB": 2, "structure": "One Ni lies in the sheet's middle plane, in a hollow, with 6 Sb at 2.52 (×2), 2.66 (×2) and 2.75 (×2) Å. Of the host's atoms, these have drawn apart: Sb–Sb from 2.85 to 3.82 Å. The sheet bends by 0.2 Å across the cell."}]}, {"charge": -1, "method": "HSE06", "net_spin_μB": 1, "structure": "One Ni lies 0.13 Å from the sheet's middle plane, in a hollow, with 6 Sb at 2.53 (×3) and 2.61 (×3) Å. The sheet bends by 0.3 Å across the cell.", "largest_moments_μB": ["Sb 0.08", "Sb 0.08", "Sb 0.08"], "Bader_charges_e": ["Ni -0.32"], "charge_correction_eV": 0.58, "nearest_atoms": ["Ni 0.00 0.00 0.17", "Sb -2.11 -1.22 0.86", "Sb 2.10 -1.22 0.86", "Sb 0.00 2.43 0.86", "Sb 2.10 1.21 -0.77", "Sb -2.10 1.21 -0.78", "Sb 0.00 -2.43 -0.78"], "next_states_found": [{"higher_by_eV": {"HSE06": 0.05}, "net_spin_μB": 1, "structure": "One Ni lies in the sheet's middle plane, in a hollow, with 6 Sb at 2.54 (×2) and 2.60 (×4) Å. Of the host's atoms, these have drawn apart: Sb–Sb from 2.85 to 3.48 Å. The sheet bends by 0.3 Å across the cell."}, {"higher_by_eV": {"HSE06": 0.75}, "net_spin_μB": 3, "structure": "One Ni lies 0.54 Å from the sheet's middle plane, in a hollow, with 4 Sb at 2.51, 2.56 (×2) and 3.15 Å. Of the host's atoms, these have drawn apart: Sb–Sb from 2.85 to 3.99 Å (×2). The sheet bends by 0.5 Å across the cell."}]}], "lowest_neutral_shapes_of_the_search": [{"method": "r²SCAN+rVV10, roughly, in the small cell", "above_the_lowest_eV": 0.0, "net_spin_μB": 0, "structure": "One Ni lies in the sheet's middle plane, in a hollow, with 6 Sb at 2.55 (×4) and 2.57 (×2) Å."}, {"method": "r²SCAN+rVV10, roughly, in the small cell", "above_the_lowest_eV": 0.49, "net_spin_μB": 0, "structure": "One Ni lies 0.54 Å beyond the sheet's outer plane of atoms, in line with a site of Sb on the sheet's far side along the normal, with 4 Sb at 2.37 and 2.45 (×3) Å."}, {"method": "r²SCAN+rVV10, roughly, in the small cell", "above_the_lowest_eV": 0.86, "net_spin_μB": 2, "structure": "One Ni lies in the sheet's middle plane, in a hollow, with 6 Sb at 2.51 (×2), 2.57 (×2) and 2.69 (×2) Å. Of the host's atoms, these have drawn apart: Sb–Sb from 2.86 to 3.78 Å."}, {"method": "r²SCAN+rVV10, roughly, in the small cell", "above_the_lowest_eV": 1.12, "net_spin_μB": 2, "structure": "One Ni lies 0.09 Å beyond the sheet's outer plane of atoms, in line with a site of Sb on the sheet's far side along the normal, with 4 Sb at 2.40, 2.45 and 2.47 (×2) Å. Of the host's atoms, these have drawn apart: Sb–Sb from 2.86 to 4.08 Å."}], "run_times": ["r²SCAN+rVV10 single point in our DFT code (24 atoms): 11 s on 4 vCPUs (AMD EPYC).", "r²SCAN+rVV10 rough relaxations of the search, up to eight in turn, in our DFT code, 23 runs (25 atoms): 40 to 2,666 s each on 4 vCPUs (AMD EPYC 9755).", "relaxations with a learned potential, and not DFT (25 atoms): 10 s on one shared H100.", "relaxations with the learned potential PET-MAD, and not DFT (25 atoms): 73 s on 16 vCPUs (Intel Xeon).", "r²SCAN+rVV10 single point in our DFT code, 5 runs (72 to 73 atoms): 31 to 171 s each on 16 vCPUs (AMD EPYC, AMD EPYC 9755, Intel Xeon 6975P-C).", "r²SCAN+rVV10 relaxation in our DFT code, 19 runs (73 atoms): 116 to 501 s each on 16 vCPUs (AMD EPYC 9755, Intel Xeon 6975P-C).", "HSE06 single point in our DFT code (72 atoms): 15 s on one H200.", "HSE06 relaxation in our DFT code, 9 runs (73 atoms): 13 to 42 s each on one H100.", "HSE06 search for a lower electronic state in our DFT code, 5 runs (73 atoms): 49 to 69 s each on one H100.", "screened hybrid single point in our DFT code (72 atoms): 30 s on one H200.", "screened hybrid single point with a search for a lower electronic state in our DFT code, 4 runs (73 atoms): 50 to 133 s each on one H100.", "rev-vdW-DF2 single point in our DFT code (72 atoms): 29 s on 16 vCPUs (AMD EPYC).", "rev-vdW-DF2 relaxation with a search for a lower electronic state in our DFT code, 4 runs (73 atoms): 87 to 256 s each on 16 vCPUs (AMD EPYC 9755, Intel Xeon 6975P-C).", "r²SCAN+rVV10 search for a lower electronic state in our DFT code, 4 runs (73 atoms): 391 to 574 s each on 16 vCPUs (AMD EPYC 9755).", "r²SCAN+rVV10 spin–orbit single point in our DFT code (72 atoms): 15 s on one H200.", "r²SCAN+rVV10 spin–orbit single point with a search for a lower electronic state in our DFT code, 3 runs (73 atoms): 19 to 34 s each on one H100."]}